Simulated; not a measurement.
{"property": "core-level binding energies and their shifts (XPS)", "surface": "Si(111), with one Cl on each top Si atom", "species": "XeF2 (xenon difluoride), after a reaction on the surface. It is split into Xe (with no bond to the surface) and 2 × F (bonded to the surface's Si). Within the adsorbate 2 Xe–F bonds opened. Within the slab 1 Si–Si bond opened.", "structure_from": "r²SCAN+rVV10 in our DFT code relaxed it, after a search with a learned potential. That search was for the whole adsorbate and met this product on the way, so other products may lie lower, and the barrier to it wasn't calculated. In that functional it lies at -4.89 eV from the clean slab and the free adsorbate.", "series": ["Core levels of the products of the adsorption of fluorinating gases on Si(111), with one Cl on each top Si atom, changing the gas", "Core levels of the products of the adsorption of XeF2 on Si(111), changing how the surface is ended"], "slab": "The slab was cut from the bulk crystal, with 3 bilayers and an H-capped back. The lowest bilayer and its H are held. Here its cell has 54 Si, 9 H, 9 Cl, Xe and 2 F in all, on 1.15 nm², which makes 0.87 of the added species per nm².", "definition": "A binding energy is the energy that takes one electron out of that atom's core shell, with the other electrons relaxed and the nuclei held, as in the main line of an X-ray photoelectron spectrum (XPS). It counts from the clean face's vacuum level, with the substrate's own lines held where they are on the clean face, as spectra are aligned in practice. A measured spectrum counts from the sample's Fermi level, and so lies several eV lower, so it's the distances between the lines here, the substrate's included, that compare with one. A shift is this line less the other, so that a positive one is a higher binding energy. Its initial-state part is the change in the depth of the shell's Kohn–Sham level without a hole, and its final-state part is the rest, which is negative where the hole is better screened. Satellites, multiplets and vibrations are left out.", "method": "Plane-wave PAW DFT in VASP 6.6.1, in r²SCAN, HSE06 and PBEsol, all on that one structure, with a cutoff of 450 eV, real-space projectors, Gaussian smearing of 0.05 eV, a shifted 2×2 mesh, and the Coulomb kernel cut off across the vacuum. The PAW files are Si_GW, H, Cl_GW, Xe_GW and F. Each energy is the difference of two self-consistent total energies, with and without the hole (ΔSCF). The hole is spherical and has no spin, and the rest of the core is frozen. The runs have no spin. The electron leaves the slab. Our own classical correction turns the thin slab, with a hole in every cell, into a thick solid with one hole. It treats the hole as a charge in a layered dielectric (after Komsa and Pasquarello, Phys. Rev. Lett. 110, 095505, 2013), whose permittivity is the slab's own answer to a field in r²SCAN. With a hole the bands' fillings are held, with few or no empty bands, so VASP's warnings of too few bands and of their order are expected. The energy is minimised until a step gains under 3 meV, or for at most 16 steps (twice, if those still gain over 30), in PBEsol from the ground state's orbitals, and then in each other functional from the last one's. That aims at the state which grows out of the ground state, though where the hole pulls an empty level down, electrons can drift into it. HSE06 took one point of that mesh, plus r²SCAN's change from there to the whole mesh. Charges are Bader's, from critic2, and count the hole's own. They're only a rough guide to a shift, since a hole makes its atom's basin swell, and the border between two atoms of one element moves easily. So a species' gain of Bader electrons overstates what the hole draws from the slab, most of all where its atom is bonded to the surface. A bond here is a distance within about 0.4 Å of the sum of two covalent radii.", "scale": "The calculation gives only differences, so each functional is made to match one measured line of each element, which no shift depends on: F 1s at 694.31 eV in HF gas (as given by Beach, 1985); Xe 3d5/2 at 676.7 eV in Xe gas (as given by Schippers et al., 2014); Si 2p3/2 at 107.1 eV in SiH4 gas (our estimate from the 107.3 eV that Ozaki et al., 2016 give for Si 2p, which we take for the doublet's centre).", "known_errors": "Our lab check was on bare and ended faces of Si, Ge, diamond and SiC, small organic molecules on Si and Ge, and bare III–V faces. r²SCAN missed 31 measured shifts between two lines of one element in one sample by 0.12 eV on average, or 25% of their mean size (HSE06 by 0.12 eV and PBEsol by 0.14 eV), and by 0.6 at most, and had the right sign in 24 of the 25 of 0.2 eV or more. It missed 6 distances between lines of unlike elements by 0.17 eV on average, or 0.06% (HSE06 by 0.16 eV and PBEsol by 0.24 eV), and by 0.3 at most. In a change of those from one species or surface to another it missed by 0.23 eV, or 25% of the changes' mean size. That met our own marks. It had no case like this one, with such a species on this sort of substrate, so these values' errors may be larger. On the molecules by which we chose the PAW files, r²SCAN's shifts differed on average from those of all-electron PySCF, whose whole core relaxes, by 0.03 eV for F (3%; 8 molecules; 0.01 eV in the final-state part alone), 0.04 eV for Xe (1%; 2 molecules; 0.05 eV in the final-state part alone) and 0.18 eV for Si (7%; 6 molecules; 0.11 eV in the final-state part alone). In tests on a few insulators and semiconductors, a line moved by 0.03 eV on average and 0.16 at most with the holes twice as far apart, at the same coverage (21 holes, in PBEsol); by 0.03 eV on average and 0.10 at most with a thicker slab (9 holes, in PBEsol); by 0.01 eV on average and 0.08 at most with a finer k-mesh (15 holes, in PBEsol); by 0.03 eV on average and 0.13 at most with a cutoff of 600 eV and exact projectors (9 holes, in r²SCAN). No shift of a surface species from a free molecule was checked against measurements, and such a one also has the error of the face's vacuum level. The lines are for this coverage, and include the field of the species in the other cells. In three PBEsol tests outside metals, a quarter of the coverage moved a line by 0.14 to 0.37 eV, or 14 to 27% of the species' change to the vacuum level. A line also depends on its structure: bonds 0.02 Å shorter moved one molecule's Hf 4f by 0.22 eV.", "substrate": {"about": "Its own lines are of a hole on one atom near the clean slab's middle, which is only 6 Å under its outermost atoms, moved by their initial-state shifts to the mean of that element's atoms there.", "binding_energy_eV": {"Si 2p3/2": {"r²SCAN": 105.07, "HSE06": 105.23, "PBEsol": 105.14}}, "electronic_permittivity_in_the_slab's_middle_in_r²SCAN": 10.2, "change_of_the_vacuum_level_from_the_clean_face's_in_r²SCAN_eV": 0.29}, "lines": [{"line": "F 1s", "atom": "F1", "which_is": "F, bonded to Si of the surface", "atoms_like_it_with_itself": 1, "bond_lengths_ang": {"surface Si": [1.61]}, "height_over_the_clean_face's_outermost_heavy_atom_ang": 0.3, "binding_energy_eV": {"r²SCAN": 690.42, "HSE06": 690.35, "PBEsol": 690.41}, "shifts": [{"from": "free XeF2's F bonded to Xe", "eV": {"r²SCAN": -0.92, "HSE06": -0.87, "PBEsol": -1.06}, "initial-state_part_in_r²SCAN_eV": 0.31, "final-state_part_in_r²SCAN_eV": -1.23}], "in_r²SCAN": {"bader_charge_without_and_with_the_hole_e": [-0.85, -0.06], "species'_gain_of_bader_electrons_with_the_hole": 0.2, "correction_for_the_hole's_images_already_included_eV": 2.76}}, {"line": "F 1s", "atom": "F2", "which_is": "F, bonded to Si of the surface", "atoms_like_it_with_itself": 1, "bond_lengths_ang": {"surface Si": [1.64]}, "height_over_the_clean_face's_outermost_heavy_atom_ang": -3.8, "binding_energy_eV": {"r²SCAN": 691.6, "HSE06": 691.54, "PBEsol": 691.42}, "shifts": [{"from": "free XeF2's F bonded to Xe", "eV": {"r²SCAN": 0.25, "HSE06": 0.32, "PBEsol": -0.04}, "initial-state_part_in_r²SCAN_eV": 1.92, "final-state_part_in_r²SCAN_eV": -1.67}], "in_r²SCAN": {"bader_charge_without_and_with_the_hole_e": [-0.9, -0.11], "species'_gain_of_bader_electrons_with_the_hole": 0.17, "correction_for_the_hole's_images_already_included_eV": 2.48}}, {"line": "Xe 3d5/2", "atom": "Xe3", "which_is": "Xe (which has no bond to the surface)", "atoms_like_it_with_itself": 1, "height_over_the_clean_face's_outermost_heavy_atom_ang": 3.3, "binding_energy_eV": {"r²SCAN": 675.11, "HSE06": 675.08, "PBEsol": 675.1}, "shifts": [{"from": "free XeF2's Xe bonded to 2 F", "eV": {"r²SCAN": -4.51, "HSE06": -4.75, "PBEsol": -4.38}, "initial-state_part_in_r²SCAN_eV": -3.52, "final-state_part_in_r²SCAN_eV": -0.99}], "in_r²SCAN": {"bader_charge_without_and_with_the_hole_e": [0.01, 0.98], "species'_gain_of_bader_electrons_with_the_hole": 0.05, "correction_for_the_hole's_images_already_included_eV": 3.58}}, {"line": "Si 2p3/2", "atom": "Si4", "which_is": "surface Si bonded to 3 Si, and to F of the species", "atoms_like_it_with_itself": 1, "bond_lengths_ang": {"Si": [2.37, 2.37, 2.37], "species F": [1.61]}, "height_over_the_clean_face's_outermost_heavy_atom_ang": -1.3, "binding_energy_eV": {"r²SCAN": 105.82, "HSE06": 105.97, "PBEsol": 105.81}, "shifts": [{"from": "the substrate's own line", "eV": {"r²SCAN": 0.75, "HSE06": 0.74, "PBEsol": 0.68}, "initial-state_part_in_r²SCAN_eV": 0.22, "final-state_part_in_r²SCAN_eV": 0.53}], "in_r²SCAN": {"bader_charge_without_and_with_the_hole_e": [1.0, -0.15], "correction_for_the_hole's_images_already_included_eV": 2.61}}, {"line": "Si 2p3/2", "atom": "Si5", "which_is": "surface Si bonded to 3 Si, and to F of the species", "atoms_like_it_with_itself": 1, "bond_lengths_ang": {"Si": [2.33, 2.33, 2.34], "species F": [1.64]}, "height_over_the_clean_face's_outermost_heavy_atom_ang": -5.4, "binding_energy_eV": {"r²SCAN": 106.24, "HSE06": 106.4, "PBEsol": 106.18}, "shifts": [{"from": "the substrate's own line", "eV": {"r²SCAN": 1.17, "HSE06": 1.17, "PBEsol": 1.04}, "initial-state_part_in_r²SCAN_eV": 0.83, "final-state_part_in_r²SCAN_eV": 0.34}], "in_r²SCAN": {"bader_charge_without_and_with_the_hole_e": [0.44, -0.42], "correction_for_the_hole's_images_already_included_eV": 2.45}}], "agreement_of_the_functionals": {"shifts_whose_sign_they_agree_on": 4, "shifts_whose_sign_they_disagree_on": 0, "other_shifts_within_0.1_eV_of_zero_in_one_or_more": 1, "their_mean_span": "0.23 eV, or 15% of the shifts' mean size"}, "clean_face's_top_atoms'_binding_energies_in_r²SCAN_eV": ["Si bonded to Cl and 3 Si, 2.1 Å deep: 105.86", "Si bonded to 4 Si, 2.8 Å deep: 104.90"], "structure": {"about": "In Å, with z along the outward normal. The atoms with lines are numbered, and the rest of the species and the slab's nearest atoms follow.", "cell_ang": [[11.531, 0.0, 0.0], [-5.766, 9.986, 0.0], [0.0, 0.0, 24.0]], "atoms": ["F1 0.00 0.00 0.00", "F2 0.00 0.00 -4.05", "Xe3 0.00 -2.09 2.97", "Si4 0.00 0.00 -1.61", "Si5 0.00 0.00 -5.69", "Si 1.96 1.13 -6.28", "Si 0.00 -2.26 -6.28", "Si -1.96 1.13 -6.28", "Si 2.01 -1.16 -2.06", "Si 0.00 2.32 -2.06", "Si -2.01 -1.16 -2.06", "Cl 2.55 -1.47 -0.09", "Cl 0.00 2.94 -0.09", "Cl -2.55 -1.47 -0.10"]}, "run_times": ["the ground state of a slab in VASP, in PBEsol and then r²SCAN, with its answer to a field (75 atoms): 595 s on 16 vCPUs (AMD EPYC).", "the ground state of a slab in VASP, in PBEsol and then r²SCAN and then HSE06 (75 atoms): 585 s on 16 vCPUs (AMD EPYC).", "a core hole of a slab in VASP, in PBEsol and then r²SCAN, 5 runs (75 atoms): 295 to 681 s each on 16 vCPUs (AMD EPYC, Intel Xeon).", "a core hole of a slab in VASP, in PBEsol and then r²SCAN and then HSE06, 5 runs (75 atoms): 404 to 736 s each on 16 vCPUs (AMD EPYC, Intel Xeon)."]}